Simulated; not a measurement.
{"formula": "YSc2HfS6", "space_group": "R3", "property": "electric field gradients and quadrupole couplings", "method": {"name": "r²SCAN", "program": "dft", "known_error": "In our tests on 74 crystals, none a known magnet or with a U, 83 quadrupole couplings lay typically 10% from the measured ones, but small ones can be far off, and in four salts with nearly degenerate d orbitals Fe's Mössbauer splittings were mostly 1.6 to 3 times too large."}, "notes": ["The gradients are for atoms at rest. Vzz is the tensor's principal value of largest size. A coupling is the size of eQVzz/h, for the isotope's tabulated quadrupole moment Q (Stone, IAEA, INDC(NDS)-0833, 2021). A site's number counts its element's sites in the structure's order.", "Spin–orbit coupling is left out, which can move the gradients at and beside Hf. In our tests it moved some heavy elements' by next to nothing, and Bi's in Bi₂Se₃ by over half.", "The gradients are those of the magnetic state, whose order, uneven filling of the orbitals or slight distortion can give a site a gradient or an asymmetry that the structure's symmetry forbids. Where it makes a site's atoms differ, the largest is given. An NQR line leaves out the hyperfine field of that order, which would split it."], "caution": "Some of these results are doubtful; see the notes after them.", "structure": {"cell": {"a": 6.532, "c": 17.925}, "sites": [["Y", "3a", 0, 0, 0], ["Sc", "3a", 0, 0, 0.1922], ["Sc", "3a", 0, 0, 0.6942], ["Hf", "3a", 0, 0, 0.5064], ["S", "9b", 0.0032, 0.3204, 0.1017], ["S", "9b", 0.0414, 0.687, 0.2651]], "relaxed_in": "r²SCAN", "starting_structure": "a calculated one from the Alexandria database"}, "values": {"sites": {"Y": {"Vzz_1e21_V_per_m2": 0.58, "asymmetry": 0.0}, "Sc1": {"Vzz_1e21_V_per_m2": -0.59, "asymmetry": 0.0, "Vzz_axis": "along c", "isotope": "45Sc", "quadrupole_coupling_size_MHz": 3.13, "highest_NQR_line_MHz": 0.671}, "Sc2": {"Vzz_1e21_V_per_m2": -1.09, "asymmetry": 0.0, "Vzz_axis": "along c", "isotope": "45Sc", "quadrupole_coupling_size_MHz": 5.82, "highest_NQR_line_MHz": 1.25}, "Hf": {"Vzz_1e21_V_per_m2": -5.13, "asymmetry": 0.0, "isotope": "177Hf", "quadrupole_coupling_size_MHz": 418, "highest_NQR_line_MHz": 89.6}, "S1": {"Vzz_1e21_V_per_m2": -3.06, "asymmetry": 0.37, "isotope": "33S", "quadrupole_coupling_size_MHz": 5.13, "highest_NQR_line_MHz": 2.63}, "S2": {"Vzz_1e21_V_per_m2": -2.96, "asymmetry": 0.08, "isotope": "33S", "quadrupole_coupling_size_MHz": 4.97, "highest_NQR_line_MHz": 2.49}}}, "ground_state": {"method": "r²SCAN", "program": "dft", "energy_above_hull_meV_per_atom": 83, "magnetic_order": "ferromagnetic", "kind_of_order_is_decided_in_this_method": false}, "notes_on_the_results": {"notes": ["At Y, Hf, S1 and S2, a coarser mesh of k-points may change the gradient by up to a quarter, or by 0.04 × 10²¹ V/m² where it is small.", "The remaining notes are on the crystal's structure and ground state.", "The magnetic order is undecided, since the lowest states are too close to rank with confidence. DFT often gives a metal weak moments that the real one lacks, so this one's may not be real."]}, "run_times": {"this_property": ["r²SCAN single point with electric field gradients, 2 runs (10 atoms, spin-polarised): 97 s (10×10×10 k-mesh) and 2.6 min (2,000 k-points) on 16 vCPUs."]}}